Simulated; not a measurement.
{"material": "amorphous Sr₀.₇P₀.₃O₀.₈₈N₀.₃₈ on GaN", "family": "amorphous insulators on GaN and silicon carbide", "design": {"channel": "GaN", "host": "Sr", "guest": "P", "share": 0.3, "nitrogen": 0.3}, "what": "one periodic stack of amorphous Sr₀.₇P₀.₃O₀.₈₈N₀.₃₈ and GaN(0001), with two interfaces", "formula": "Ga120Sr35H18N141O50P15", "method": "Quenched from the melt with the learned potential PET-MAD, and partly relaxed in r²SCAN with the channel's inner planes held. The barriers use this stack's line-up, HSE06 edges for the channel, and dielectric-dependent PBE0 edges for the vibrating glass. The channel is two mirrored halves, whose backs are capped with hydrogen and face each other across a gap.", "check_against_measurements": {"summary": "Barriers for holes were compared with 18 photoemission values from three groups, mostly of simple oxides on GaN. A change of insulator within one group's values was 0.63 eV off, against 1.03 eV for predicting no change, but among the metal oxides alone it was hardly better than predicting no change. Barriers for electrons failed the same check (1.6 eV off, no better than no change), and oxynitrides, the interface's own dipole and the other properties are unchecked.", "properties": {"barrier for holes": {"bar": "missed, with an error in a change of 0.63 eV, where 0.5 was allowed and predicting no change gives 1.03", "least_change_taken_as_resolved": "0.65 eV"}}, "failed": {"barrier for electrons": "an error in a change of 1.63 eV, against a bar of 0.50 and 1.60 for predicting no change"}}, "known_limit": "Against 12 measured cases on GaN and SiC, ten of this method's conduction edges were within about 0.8 eV, as often high as low. MgO's was about 3 eV too low, and that of an oxide of Al and Ti 1.5 eV too high. So a change in the barrier for electrons between insulators was no better than predicting none.", "caveats": ["By our own rule, a cell is partly crystallised if its cations' strongest Bragg peak is over half a perfect crystal's. Glassy ones have 0.15 to 0.4 of it, and some lie between.", "The hybrid's gaps of these glasses can miss those of real films by about 2 eV either way. Silica's is 9.9 eV against a measured 8.9 (Afanas'ev and Stesmans, 2000), and MgO's barriers on GaN are 2.3 eV for holes and 0.1 for electrons, against a measured 1.2 and 2.8 (Supardan and colleagues, 2019)."], "quench_ps": 13.8, "partly_crystallised": false, "strongest_bragg_peak_of_the_cations": 0.169, "barriers_ev": {"electrons": null, "holes": null}, "r2scan_gap_at_one_k_point_ev": 0.169, "largest_force_left_ev_angstrom": 0.088, "structure_from_learned_potential": {"lattice_angstrom": [[9.567, 5.524, 0.0], [-9.567, 5.524, 0.0], [0.0, 0.0, 50.459]], "sites_fractional": [["Ga", 0.0008, 0.4957, 0.556], ["Ga", 0.165, 0.8306, 0.5499], ["Ga", 0.0039, 0.0029, 0.5549], ["Ga", 0.1617, 0.3262, 0.5575], ["Ga", 0.3457, 0.6692, 0.5593], ["Ga", 0.3296, 0.167, 0.56], ["Ga", 0.4981, 0.4966, 0.5463], ["Ga", 0.6756, 0.8298, 0.5584], ["Ga", 0.4949, 0.9995, 0.5584], ["Ga", 0.6779, 0.3497, 0.5552], ["Ga", 0.8173, 0.6409, 0.5566], ["Ga", 0.823, 0.1596, 0.5593], ["N", 0.1753, 0.6664, 0.5447], ["N", 0.3291, 0.0017, 0.5436], ["N", 0.1699, 0.1666, 0.5423], ["N", 0.33, 0.498, 0.5435], ["N", 0.5079, 0.8362, 0.5452], ["N", 0.4992, 0.3285, 0.5434], ["N", 0.6673, 0.663, 0.542], ["N", 0.8345, 0.9989, 0.544], ["N", 0.6609, 0.1703, 0.5448], ["N", 0.8435, 0.5, 0.5397], ["N", 0.9899, 0.8217, 0.5458], ["N", 0.9958, 0.3262, 0.5442], ["Ga", 0.1675, 0.6644, 0.5046], ["Ga", 0.3352, 0.0027, 0.5045], ["Ga", 0.1681, 0.1676, 0.5046], ["Ga", 0.3294, 0.4996, 0.504], ["Ga", 0.5014, 0.834, 0.506], ["Ga", 0.4996, 0.3291, 0.5039], ["Ga", 0.6694, 0.6695, 0.5033], ["Ga", 0.8331, 0.0008, 0.5053], ["Ga", 0.6667, 0.1671, 0.5056], ["Ga", 0.8346, 0.4999, 0.5028], ["Ga", 0.9971, 0.8319, 0.5045], ["Ga", 0.9984, 0.3311, 0.5055], ["N", 0.0, 0.5, 0.4919], ["N", 0.1667, 0.8333, 0.4919], ["N", 0.0, 0.0, 0.4919], ["N", 0.1667, 0.3333, 0.4919], ["N", 0.3333, 0.6667, 0.4919], ["N", 0.3333, 0.1667, 0.4919], ["N", 0.5, 0.5, 0.4919], ["N", 0.6667, 0.8333, 0.4919], ["N", 0.5, 0.0, 0.4919], ["N", 0.6667, 0.3333, 0.4919], ["N", 0.8333, 0.6667, 0.4919], ["N", 0.8333, 0.1667, 0.4919], ["Ga", 0.0, 0.5, 0.4531], ["Ga", 0.1667, 0.8333, 0.4531], ["Ga", 0.0, 0.0, 0.4531], ["Ga", 0.1667, 0.3333, 0.4531], ["Ga", 0.3333, 0.6667, 0.4531], ["Ga", 0.3333, 0.1667, 0.4531], ["Ga", 0.5, 0.5, 0.4531], ["Ga", 0.6667, 0.8333, 0.4531], ["Ga", 0.5, 0.0, 0.4531], ["Ga", 0.6667, 0.3333, 0.4531], ["Ga", 0.8333, 0.6667, 0.4531], ["Ga", 0.8333, 0.1667, 0.4531], ["N", 0.1667, 0.6667, 0.4404], ["N", 0.3333, 1.0, 0.4404], ["N", 0.1667, 0.1667, 0.4404], ["N", 0.3333, 0.5, 0.4404], ["N", 0.5, 0.8333, 0.4404], ["N", 0.5, 0.3333, 0.4404], ["N", 0.6667, 0.6667, 0.4404], ["N", 0.8333, 1.0, 0.4404], ["N", 0.6667, 0.1667, 0.4404], ["N", 0.8333, 0.5, 0.4404], ["N", 0.0, 0.8333, 0.4404], ["N", 1.0, 0.3333, 0.4404], ["Ga", 0.1667, 0.6667, 0.4016], ["Ga", 0.3333, 1.0, 0.4016], ["Ga", 0.1667, 0.1667, 0.4016], ["Ga", 0.3333, 0.5, 0.4016], ["Ga", 0.5, 0.8333, 0.4016], ["Ga", 0.5, 0.3333, 0.4016], ["Ga", 0.6667, 0.6667, 0.4016], ["Ga", 0.8333, 1.0, 0.4016], ["Ga", 0.6667, 0.1667, 0.4016], ["Ga", 0.8333, 0.5, 0.4016], ["Ga", 0.0, 0.8333, 0.4016], ["Ga", 1.0, 0.3333, 0.4016], ["N", 0.0, 0.5, 0.3889], ["N", 0.1667, 0.8333, 0.3889], ["N", 0.0, 0.0, 0.3889], ["N", 0.1667, 0.3333, 0.3889], ["N", 0.3333, 0.6667, 0.3889], ["N", 0.3333, 0.1667, 0.3889], ["N", 0.5, 0.5, 0.3889], ["N", 0.6667, 0.8333, 0.3889], ["N", 0.5, 0.0, 0.3889], ["N", 0.6667, 0.3333, 0.3889], ["N", 0.8333, 0.6667, 0.3889], ["N", 0.8333, 0.1667, 0.3889], ["Ga", 0.0, 0.5, 0.3502], ["Ga", 0.1667, 0.8333, 0.3502], ["Ga", 0.0, 0.0, 0.3502], ["Ga", 0.1667, 0.3333, 0.3502], ["Ga", 0.3333, 0.6667, 0.3502], ["Ga", 0.3333, 0.1667, 0.3502], ["Ga", 0.5, 0.5, 0.3502], ["Ga", 0.6667, 0.8333, 0.3502], ["Ga", 0.5, 0.0, 0.3502], ["Ga", 0.6667, 0.3333, 0.3502], ["Ga", 0.8333, 0.6667, 0.3502], ["Ga", 0.8333, 0.1667, 0.3502], ["N", 0.1667, 0.6667, 0.3375], ["N", 0.3333, 1.0, 0.3375], ["N", 0.1667, 0.1667, 0.3375], ["N", 0.3333, 0.5, 0.3375], ["N", 0.5, 0.8333, 0.3375], ["N", 0.5, 0.3333, 0.3375], ["N", 0.6667, 0.6667, 0.3375], ["N", 0.8333, 1.0, 0.3375], ["N", 0.6667, 0.1667, 0.3375], ["N", 0.8333, 0.5, 0.3375], ["N", 0.0, 0.8333, 0.3375], ["N", 1.0, 0.3333, 0.3375], ["H", 0.3333, 1.0, 0.3173], ["H", 0.1667, 0.1667, 0.3173], ["H", 0.3333, 0.5, 0.3173], ["H", 0.5, 0.8333, 0.3173], ["H", 0.6667, 0.6667, 0.3173], ["H", 0.6667, 0.1667, 0.3173], ["H", 0.8333, 0.5, 0.3173], ["H", 0.0, 0.8333, 0.3173], ["H", 1.0, 0.3333, 0.3173], ["Ga", 0.0034, 0.5024, 0.0059], ["Ga", 0.1729, 0.8345, 0.9985], ["Ga", 0.9837, 0.9812, 0.0036], ["Ga", 0.1696, 0.3423, 0.9988], ["Ga", 0.3477, 0.6673, 0.999], ["Ga", 0.3248, 0.155, 0.9969], ["Ga", 0.4907, 0.4932, 0.0008], ["Ga", 0.6762, 0.8317, 0.0013], ["Ga", 0.497, 0.0016, 0.996], ["Ga", 0.6637, 0.3318, 0.0062], ["Ga", 0.8302, 0.6846, 0.0003], ["Ga", 0.8331, 0.1647, 0.9987], ["N", 0.1737, 0.6666, 0.0118], ["N", 0.334, 1.0, 0.013], ["N", 0.1576, 0.1602, 0.0096], ["N", 0.332, 0.4971, 0.015], ["N", 0.5096, 0.8416, 0.0114], ["N", 0.4925, 0.3249, 0.0116], ["N", 0.6565, 0.6562, 0.014], ["N", 0.8316, 0.0028, 0.0148], ["N", 0.6675, 0.1669, 0.012], ["N", 0.8328, 0.5073, 0.009], ["N", 0.0051, 0.828, 0.0142], ["N", 0.9973, 0.3326, 0.0128], ["Ga", 0.1707, 0.6695, 0.0515], ["Ga", 0.3342, 0.0006, 0.051], ["Ga", 0.1665, 0.1666, 0.0505], ["Ga", 0.3329, 0.5002, 0.0523], ["Ga", 0.5012, 0.8352, 0.0506], ["Ga", 0.4962, 0.3318, 0.0517], ["Ga", 0.6644, 0.6653, 0.0523], ["Ga", 0.8327, 0.0004, 0.0527], ["Ga", 0.6659, 0.1631, 0.0514], ["Ga", 0.8335, 0.5022, 0.0526], ["Ga", 0.0021, 0.833, 0.0524], ["Ga", 0.0001, 0.331, 0.0519], ["N", 0.0, 0.5, 0.0642], ["N", 0.1667, 0.8333, 0.0642], ["N", 0.0, 0.0, 0.0642], ["N", 0.1667, 0.3333, 0.0642], ["N", 0.3333, 0.6667, 0.0642], ["N", 0.3333, 0.1667, 0.0642], ["N", 0.5, 0.5, 0.0642], ["N", 0.6667, 0.8333, 0.0642], ["N", 0.5, 0.0, 0.0642], ["N", 0.6667, 0.3333, 0.0642], ["N", 0.8333, 0.6667, 0.0642], ["N", 0.8333, 0.1667, 0.0642], ["Ga", 0.0, 0.5, 0.1029], ["Ga", 0.1667, 0.8333, 0.1029], ["Ga", 0.0, 0.0, 0.1029], ["Ga", 0.1667, 0.3333, 0.1029], ["Ga", 0.3333, 0.6667, 0.1029], ["Ga", 0.3333, 0.1667, 0.1029], ["Ga", 0.5, 0.5, 0.1029], ["Ga", 0.6667, 0.8333, 0.1029], ["Ga", 0.5, 0.0, 0.1029], ["Ga", 0.6667, 0.3333, 0.1029], ["Ga", 0.8333, 0.6667, 0.1029], ["Ga", 0.8333, 0.1667, 0.1029], ["N", 0.1667, 0.6667, 0.1156], ["N", 0.3333, 1.0, 0.1156], ["N", 0.1667, 0.1667, 0.1156], ["N", 0.3333, 0.5, 0.1156], ["N", 0.5, 0.8333, 0.1156], ["N", 0.5, 0.3333, 0.1156], ["N", 0.6667, 0.6667, 0.1156], ["N", 0.8333, 1.0, 0.1156], ["N", 0.6667, 0.1667, 0.1156], ["N", 0.8333, 0.5, 0.1156], ["N", 0.0, 0.8333, 0.1156], ["N", 1.0, 0.3333, 0.1156], ["Ga", 0.1667, 0.6667, 0.1544], ["Ga", 0.3333, 1.0, 0.1544], ["Ga", 0.1667, 0.1667, 0.1544], ["Ga", 0.3333, 0.5, 0.1544], ["Ga", 0.5, 0.8333, 0.1544], ["Ga", 0.5, 0.3333, 0.1544], ["Ga", 0.6667, 0.6667, 0.1544], ["Ga", 0.8333, 1.0, 0.1544], ["Ga", 0.6667, 0.1667, 0.1544], ["Ga", 0.8333, 0.5, 0.1544], ["Ga", 0.0, 0.8333, 0.1544], ["Ga", 1.0, 0.3333, 0.1544], ["N", 0.0, 0.5, 0.1671], ["N", 0.1667, 0.8333, 0.1671], ["N", 0.0, 0.0, 0.1671], ["N", 0.1667, 0.3333, 0.1671], ["N", 0.3333, 0.6667, 0.1671], ["N", 0.3333, 0.1667, 0.1671], ["N", 0.5, 0.5, 0.1671], ["N", 0.6667, 0.8333, 0.1671], ["N", 0.5, 0.0, 0.1671], ["N", 0.6667, 0.3333, 0.1671], ["N", 0.8333, 0.6667, 0.1671], ["N", 0.8333, 0.1667, 0.1671], ["Ga", 0.0, 0.5, 0.2059], ["Ga", 0.1667, 0.8333, 0.2059], ["Ga", 0.0, 0.0, 0.2059], ["Ga", 0.1667, 0.3333, 0.2059], ["Ga", 0.3333, 0.6667, 0.2059], ["Ga", 0.3333, 0.1667, 0.2059], ["Ga", 0.5, 0.5, 0.2059], ["Ga", 0.6667, 0.8333, 0.2059], ["Ga", 0.5, 0.0, 0.2059], ["Ga", 0.6667, 0.3333, 0.2059], ["Ga", 0.8333, 0.6667, 0.2059], ["Ga", 0.8333, 0.1667, 0.2059], ["N", 0.1667, 0.6667, 0.2186], ["N", 0.3333, 1.0, 0.2186], ["N", 0.1667, 0.1667, 0.2186], ["N", 0.3333, 0.5, 0.2186], ["N", 0.5, 0.8333, 0.2186], ["N", 0.5, 0.3333, 0.2186], ["N", 0.6667, 0.6667, 0.2186], ["N", 0.8333, 1.0, 0.2186], ["N", 0.6667, 0.1667, 0.2186], ["N", 0.8333, 0.5, 0.2186], ["N", 0.0, 0.8333, 0.2186], ["N", 1.0, 0.3333, 0.2186], ["H", 0.3333, 1.0, 0.2388], ["H", 0.1667, 0.1667, 0.2388], ["H", 0.3333, 0.5, 0.2388], ["H", 0.5, 0.8333, 0.2388], ["H", 0.6667, 0.6667, 0.2388], ["H", 0.6667, 0.1667, 0.2388], ["H", 0.8333, 0.5, 0.2388], ["H", 0.0, 0.8333, 0.2388], ["H", 1.0, 0.3333, 0.2388], ["N", 0.1635, 0.3096, 0.5945], ["Sr", 0.4206, 0.4749, 0.6105], ["O", 0.9479, 0.1805, 0.9051], ["O", 0.9375, 0.0234, 0.868], ["O", 0.6808, 0.0234, 0.8162], ["O", 0.6107, 0.2579, 0.891], ["Sr", 0.1638, 0.4008, 0.886], ["O", 0.7479, 0.8999, 0.6541], ["N", 0.1235, 0.1459, 0.6361], ["O", 0.7912, 0.3906, 0.6275], ["O", 0.4498, 0.9827, 0.5933], ["N", 0.4016, 0.6587, 0.9643], ["O", 0.1541, 0.1415, 0.7952], ["P", 0.3182, 0.9862, 0.9483], ["Sr", 0.0911, 0.6883, 0.7615], ["Sr", 0.7651, 0.2233, 0.8552], ["O", 0.1755, 0.9556, 0.8228], ["O", 0.7011, 0.7979, 0.5929], ["Sr", 0.4974, 0.0442, 0.6895], ["O", 0.343, 0.8554, 0.6554], ["N", 0.4749, 0.0236, 0.9597], ["Sr", 0.6431, 0.7332, 0.932], ["O", 0.0427, 0.5607, 0.9095], ["O", 0.8392, 0.144, 0.9636], ["Sr", 0.2293, 0.6783, 0.6888], ["Sr", 0.8653, 0.1285, 0.7269], ["P", 0.4919, 0.358, 0.677], ["Sr", 0.9731, 0.6891, 0.8264], ["Sr", 0.8943, 0.8651, 0.6228], ["N", 0.0213, 0.7308, 0.8764], ["O", 0.6771, 0.9581, 0.6966], ["P", 0.8669, 0.0229, 0.8947], ["P", 0.1029, 0.9856, 0.7994], ["O", 0.5333, 0.2776, 0.7535], ["P", 0.7363, 0.1285, 0.793], ["O", 0.9846, 0.8062, 0.6708], ["O", 0.7238, 0.6426, 0.8355], ["Sr", 0.7244, 0.7315, 0.6944], ["O", 0.67, 0.6373, 0.7361], ["P", 0.756, 0.0235, 0.6699], ["N", 0.4462, 0.0663, 0.8565], ["Sr", 0.447, 0.8856, 0.8821], ["O", 0.8664, 0.5795, 0.7785], ["P", 0.0506, 0.602, 0.8785], ["O", 0.4255, 0.0277, 0.7392], ["O", 0.3687, 0.6566, 0.5953], ["Sr", 0.404, 0.9365, 0.8147], ["Sr", 0.4654, 0.4881, 0.8337], ["N", 0.305, 0.9634, 0.9172], ["Sr", 0.9557, 0.2849, 0.6221], ["O", 0.0051, 0.3874, 0.7199], ["Sr", 0.697, 0.1459, 0.9279], ["Sr", 0.5768, 0.8948, 0.6159], ["O", 0.68, 0.1965, 0.7301], ["Sr", 0.7245, 0.8557, 0.8422], ["O", 0.9151, 0.6494, 0.6219], ["O", 0.9835, 0.9099, 0.7156], ["O", 0.2705, 0.5137, 0.7174], ["O", 0.7162, 0.5808, 0.9198], ["P", 0.3463, 0.5011, 0.9519], ["Sr", 0.7391, 0.7092, 0.7802], ["O", 0.1505, 0.4908, 0.7614], ["O", 0.4322, 0.4296, 0.6578], ["Sr", 0.2382, 0.0112, 0.6505], ["P", 0.2786, 0.6385, 0.8411], ["O", 0.8315, 0.104, 0.7744], ["P", 0.1702, 0.1743, 0.6058], ["N", 0.0134, 0.6822, 0.7123], ["O", 0.2268, 0.4756, 0.8362], ["N", 0.7242, 0.4884, 0.5865], ["N", 0.9831, 0.5029, 0.5925], ["Sr", 0.7704, 0.479, 0.7311], ["Sr", 0.0791, 0.3163, 0.7974], ["N", 0.2199, 0.6487, 0.8714], ["O", 0.6051, 0.326, 0.8441], ["Sr", 0.56, 0.2017, 0.6159], ["O", 0.4671, 0.4662, 0.9642], ["Sr", 0.8896, 0.5335, 0.6667], ["O", 0.8262, 0.8264, 0.9764], ["N", 0.1939, 0.3811, 0.9625], ["N", 0.5976, 0.1174, 0.7793], ["O", 0.6786, 0.0851, 0.6545], ["Sr", 0.4807, 0.3495, 0.9215], ["P", 0.4966, 0.222, 0.8662], ["Sr", 0.04, 0.1384, 0.9463], ["O", 0.14, 0.9266, 0.7742], ["O", 0.8286, 0.2751, 0.8058], ["O", 0.2047, 0.6832, 0.8193], ["P", 0.1398, 0.4196, 0.7345], ["O", 0.1101, 0.5042, 0.6562], ["P", 0.8546, 0.5085, 0.6057], ["O", 0.3009, 0.1231, 0.9594], ["Sr", 0.1977, 0.6778, 0.6198], ["Sr", 0.2284, 0.0922, 0.7361], ["N", 0.7022, 0.966, 0.8932], ["Sr", 0.7493, 0.5262, 0.8753], ["Sr", 0.1748, 0.3203, 0.6737], ["O", 0.0531, 0.0272, 0.5907], ["O", 0.9044, 0.9381, 0.9155], ["N", 0.3257, 0.1927, 0.598], ["Sr", 0.2565, 0.7002, 0.9319], ["O", 0.4708, 0.22, 0.6621], ["N", 0.4445, 0.7336, 0.841], ["Sr", 0.1882, 0.0023, 0.8723], ["O", 0.7723, 0.1262, 0.594], ["O", 0.9438, 0.8994, 0.8048], ["P", 0.0443, 0.8285, 0.7003], ["O", 0.905, 0.139, 0.6768], ["Sr", 0.4461, 0.4545, 0.7437], ["P", 0.5596, 0.1523, 0.7502], ["O", 0.376, 0.293, 0.7001], ["N", 0.3627, 0.5097, 0.9205], ["O", 0.2075, 0.9358, 0.6983], ["N", 0.944, 0.4668, 0.8619], ["N", 0.1824, 0.8456, 0.9619], ["O", 0.5183, 0.4896, 0.7888], ["N", 0.3901, 0.2741, 0.8742], ["Sr", 0.6593, 0.3816, 0.798], ["O", 0.1373, 0.2781, 0.7397], ["Sr", 0.9703, 0.746, 0.9247], ["N", 0.6471, 0.459, 0.6866]]}, "structure_after_r2scan": {"lattice_angstrom": [[9.567, 5.524, 0.0], [-9.567, 5.524, 0.0], [0.0, 0.0, 50.459]], "sites_fractional": [["Ga", 0.0006, 0.4977, 0.5561], ["Ga", 0.1662, 0.8322, 0.5501], ["Ga", 0.0045, 0.0045, 0.5552], ["Ga", 0.1616, 0.3275, 0.5575], ["Ga", 0.3457, 0.671, 0.5592], ["Ga", 0.3296, 0.1685, 0.5601], ["Ga", 0.4994, 0.498, 0.5473], ["Ga", 0.6757, 0.8314, 0.5586], ["Ga", 0.4965, 0.0022, 0.5582], ["Ga", 0.6789, 0.3519, 0.5554], ["Ga", 0.8182, 0.6429, 0.5567], ["Ga", 0.8248, 0.1618, 0.5596], ["N", 0.1753, 0.6677, 0.5444], ["N", 0.3299, 0.0035, 0.5435], ["N", 0.1702, 0.1676, 0.5423], ["N", 0.3313, 0.4994, 0.5436], ["N", 0.5085, 0.838, 0.545], ["N", 0.4999, 0.33, 0.5434], ["N", 0.6678, 0.6646, 0.5421], ["N", 0.8354, 0.0005, 0.5441], ["N", 0.6631, 0.1728, 0.5447], ["N", 0.8439, 0.502, 0.5395], ["N", 0.9911, 0.824, 0.5456], ["N", 0.9964, 0.3285, 0.5441], ["Ga", 0.1676, 0.6647, 0.5048], ["Ga", 0.3352, 0.0029, 0.5048], ["Ga", 0.168, 0.1676, 0.5048], ["Ga", 0.3299, 0.4997, 0.5044], ["Ga", 0.5016, 0.8344, 0.5061], ["Ga", 0.4996, 0.3295, 0.5043], ["Ga", 0.6692, 0.6695, 0.5037], ["Ga", 0.8332, 0.0011, 0.5056], ["Ga", 0.667, 0.1676, 0.5059], ["Ga", 0.8347, 0.5, 0.5029], ["Ga", 0.997, 0.832, 0.5049], ["Ga", 0.9983, 0.3314, 0.5057], ["N", 0.0, 0.5, 0.4919], ["N", 0.1667, 0.8333, 0.4919], ["N", 0.0, 0.0, 0.4919], ["N", 0.1667, 0.3333, 0.4919], ["N", 0.3333, 0.6667, 0.4919], ["N", 0.3333, 0.1667, 0.4919], ["N", 0.5, 0.5, 0.4919], ["N", 0.6667, 0.8333, 0.4919], ["N", 0.5, 0.0, 0.4919], ["N", 0.6667, 0.3333, 0.4919], ["N", 0.8333, 0.6667, 0.4919], ["N", 0.8333, 0.1667, 0.4919], ["Ga", 0.0, 0.5, 0.4531], ["Ga", 0.1667, 0.8333, 0.4531], ["Ga", 0.0, 0.0, 0.4531], ["Ga", 0.1667, 0.3333, 0.4531], ["Ga", 0.3333, 0.6667, 0.4531], ["Ga", 0.3333, 0.1667, 0.4531], ["Ga", 0.5, 0.5, 0.4531], ["Ga", 0.6667, 0.8333, 0.4531], ["Ga", 0.5, 0.0, 0.4531], ["Ga", 0.6667, 0.3333, 0.4531], ["Ga", 0.8333, 0.6667, 0.4531], ["Ga", 0.8333, 0.1667, 0.4531], ["N", 0.1667, 0.6667, 0.4404], ["N", 0.3333, 1.0, 0.4404], ["N", 0.1667, 0.1667, 0.4404], ["N", 0.3333, 0.5, 0.4404], ["N", 0.5, 0.8333, 0.4404], ["N", 0.5, 0.3333, 0.4404], ["N", 0.6667, 0.6667, 0.4404], ["N", 0.8333, 1.0, 0.4404], ["N", 0.6667, 0.1667, 0.4404], ["N", 0.8333, 0.5, 0.4404], ["N", 0.0, 0.8333, 0.4404], ["N", 1.0, 0.3333, 0.4404], ["Ga", 0.1667, 0.6667, 0.4016], ["Ga", 0.3333, 1.0, 0.4016], ["Ga", 0.1667, 0.1667, 0.4016], ["Ga", 0.3333, 0.5, 0.4016], ["Ga", 0.5, 0.8333, 0.4016], ["Ga", 0.5, 0.3333, 0.4016], ["Ga", 0.6667, 0.6667, 0.4016], ["Ga", 0.8333, 1.0, 0.4016], ["Ga", 0.6667, 0.1667, 0.4016], ["Ga", 0.8333, 0.5, 0.4016], ["Ga", 0.0, 0.8333, 0.4016], ["Ga", 1.0, 0.3333, 0.4016], ["N", 0.0, 0.5, 0.3889], ["N", 0.1667, 0.8333, 0.3889], ["N", 0.0, 0.0, 0.3889], ["N", 0.1667, 0.3333, 0.3889], ["N", 0.3333, 0.6667, 0.3889], ["N", 0.3333, 0.1667, 0.3889], ["N", 0.5, 0.5, 0.3889], ["N", 0.6667, 0.8333, 0.3889], ["N", 0.5, 0.0, 0.3889], ["N", 0.6667, 0.3333, 0.3889], ["N", 0.8333, 0.6667, 0.3889], ["N", 0.8333, 0.1667, 0.3889], ["Ga", 0.0, 0.5, 0.3502], ["Ga", 0.1667, 0.8333, 0.3502], ["Ga", 0.0, 0.0, 0.3502], ["Ga", 0.1667, 0.3333, 0.3502], ["Ga", 0.3333, 0.6667, 0.3502], ["Ga", 0.3333, 0.1667, 0.3502], ["Ga", 0.5, 0.5, 0.3502], ["Ga", 0.6667, 0.8333, 0.3502], ["Ga", 0.5, 0.0, 0.3502], ["Ga", 0.6667, 0.3333, 0.3502], ["Ga", 0.8333, 0.6667, 0.3502], ["Ga", 0.8333, 0.1667, 0.3502], ["N", 0.1667, 0.6667, 0.3375], ["N", 0.3333, 1.0, 0.3375], ["N", 0.1667, 0.1667, 0.3375], ["N", 0.3333, 0.5, 0.3375], ["N", 0.5, 0.8333, 0.3375], ["N", 0.5, 0.3333, 0.3375], ["N", 0.6667, 0.6667, 0.3375], ["N", 0.8333, 1.0, 0.3375], ["N", 0.6667, 0.1667, 0.3375], ["N", 0.8333, 0.5, 0.3375], ["N", 0.0, 0.8333, 0.3375], ["N", 1.0, 0.3333, 0.3375], ["H", 0.3333, 1.0, 0.3173], ["H", 0.1667, 0.1667, 0.3173], ["H", 0.3333, 0.5, 0.3173], ["H", 0.5, 0.8333, 0.3173], ["H", 0.6667, 0.6667, 0.3173], ["H", 0.6667, 0.1667, 0.3173], ["H", 0.8333, 0.5, 0.3173], ["H", 0.0, 0.8333, 0.3173], ["H", 1.0, 0.3333, 0.3173], ["Ga", 0.0049, 0.5027, 0.0047], ["Ga", 0.1736, 0.8366, 0.9981], ["Ga", 0.9817, 0.9811, 0.002], ["Ga", 0.1702, 0.3459, 0.9987], ["Ga", 0.3486, 0.67, 0.9984], ["Ga", 0.3237, 0.1567, 0.997], ["Ga", 0.4907, 0.4946, 0.0002], ["Ga", 0.6737, 0.833, 0.0006], ["Ga", 0.496, 0.0049, 0.996], ["Ga", 0.663, 0.3313, 0.0047], ["Ga", 0.8319, 0.6869, 0.9995], ["Ga", 0.8325, 0.1646, 0.9987], ["N", 0.174, 0.6679, 0.0117], ["N", 0.3334, 0.0022, 0.0133], ["N", 0.1566, 0.1623, 0.0096], ["N", 0.3339, 0.5003, 0.015], ["N", 0.5089, 0.8443, 0.0116], ["N", 0.4933, 0.3269, 0.0116], ["N", 0.6577, 0.6586, 0.0133], ["N", 0.8304, 0.0017, 0.0146], ["N", 0.6676, 0.1679, 0.0122], ["N", 0.8333, 0.5078, 0.0089], ["N", 0.0054, 0.8299, 0.014], ["N", 0.9967, 0.333, 0.013], ["Ga", 0.1705, 0.6694, 0.0511], ["Ga", 0.334, 0.0007, 0.0509], ["Ga", 0.1657, 0.1663, 0.0499], ["Ga", 0.3331, 0.5005, 0.0521], ["Ga", 0.5013, 0.8357, 0.0503], ["Ga", 0.4965, 0.3319, 0.0513], ["Ga", 0.6645, 0.6656, 0.0517], ["Ga", 0.8327, 0.0003, 0.0523], ["Ga", 0.6659, 0.1636, 0.0511], ["Ga", 0.8335, 0.5023, 0.0519], ["Ga", 0.0022, 0.8335, 0.052], ["Ga", 0.9999, 0.3313, 0.0516], ["N", 0.0, 0.5, 0.0642], ["N", 0.1667, 0.8333, 0.0642], ["N", 0.0, 0.0, 0.0642], ["N", 0.1667, 0.3333, 0.0642], ["N", 0.3333, 0.6667, 0.0642], ["N", 0.3333, 0.1667, 0.0642], ["N", 0.5, 0.5, 0.0642], ["N", 0.6667, 0.8333, 0.0642], ["N", 0.5, 0.0, 0.0642], ["N", 0.6667, 0.3333, 0.0642], ["N", 0.8333, 0.6667, 0.0642], ["N", 0.8333, 0.1667, 0.0642], ["Ga", 0.0, 0.5, 0.1029], ["Ga", 0.1667, 0.8333, 0.1029], ["Ga", 0.0, 0.0, 0.1029], ["Ga", 0.1667, 0.3333, 0.1029], ["Ga", 0.3333, 0.6667, 0.1029], ["Ga", 0.3333, 0.1667, 0.1029], ["Ga", 0.5, 0.5, 0.1029], ["Ga", 0.6667, 0.8333, 0.1029], ["Ga", 0.5, 0.0, 0.1029], ["Ga", 0.6667, 0.3333, 0.1029], ["Ga", 0.8333, 0.6667, 0.1029], ["Ga", 0.8333, 0.1667, 0.1029], ["N", 0.1667, 0.6667, 0.1156], ["N", 0.3333, 1.0, 0.1156], ["N", 0.1667, 0.1667, 0.1156], ["N", 0.3333, 0.5, 0.1156], ["N", 0.5, 0.8333, 0.1156], ["N", 0.5, 0.3333, 0.1156], ["N", 0.6667, 0.6667, 0.1156], ["N", 0.8333, 1.0, 0.1156], ["N", 0.6667, 0.1667, 0.1156], ["N", 0.8333, 0.5, 0.1156], ["N", 0.0, 0.8333, 0.1156], ["N", 1.0, 0.3333, 0.1156], ["Ga", 0.1667, 0.6667, 0.1544], ["Ga", 0.3333, 1.0, 0.1544], ["Ga", 0.1667, 0.1667, 0.1544], ["Ga", 0.3333, 0.5, 0.1544], ["Ga", 0.5, 0.8333, 0.1544], ["Ga", 0.5, 0.3333, 0.1544], ["Ga", 0.6667, 0.6667, 0.1544], ["Ga", 0.8333, 1.0, 0.1544], ["Ga", 0.6667, 0.1667, 0.1544], ["Ga", 0.8333, 0.5, 0.1544], ["Ga", 0.0, 0.8333, 0.1544], ["Ga", 1.0, 0.3333, 0.1544], ["N", 0.0, 0.5, 0.1671], ["N", 0.1667, 0.8333, 0.1671], ["N", 0.0, 0.0, 0.1671], ["N", 0.1667, 0.3333, 0.1671], ["N", 0.3333, 0.6667, 0.1671], ["N", 0.3333, 0.1667, 0.1671], ["N", 0.5, 0.5, 0.1671], ["N", 0.6667, 0.8333, 0.1671], ["N", 0.5, 0.0, 0.1671], ["N", 0.6667, 0.3333, 0.1671], ["N", 0.8333, 0.6667, 0.1671], ["N", 0.8333, 0.1667, 0.1671], ["Ga", 0.0, 0.5, 0.2059], ["Ga", 0.1667, 0.8333, 0.2059], ["Ga", 0.0, 0.0, 0.2059], ["Ga", 0.1667, 0.3333, 0.2059], ["Ga", 0.3333, 0.6667, 0.2059], ["Ga", 0.3333, 0.1667, 0.2059], ["Ga", 0.5, 0.5, 0.2059], ["Ga", 0.6667, 0.8333, 0.2059], ["Ga", 0.5, 0.0, 0.2059], ["Ga", 0.6667, 0.3333, 0.2059], ["Ga", 0.8333, 0.6667, 0.2059], ["Ga", 0.8333, 0.1667, 0.2059], ["N", 0.1667, 0.6667, 0.2186], ["N", 0.3333, 1.0, 0.2186], ["N", 0.1667, 0.1667, 0.2186], ["N", 0.3333, 0.5, 0.2186], ["N", 0.5, 0.8333, 0.2186], ["N", 0.5, 0.3333, 0.2186], ["N", 0.6667, 0.6667, 0.2186], ["N", 0.8333, 1.0, 0.2186], ["N", 0.6667, 0.1667, 0.2186], ["N", 0.8333, 0.5, 0.2186], ["N", 0.0, 0.8333, 0.2186], ["N", 1.0, 0.3333, 0.2186], ["H", 0.3333, 1.0, 0.2388], ["H", 0.1667, 0.1667, 0.2388], ["H", 0.3333, 0.5, 0.2388], ["H", 0.5, 0.8333, 0.2388], ["H", 0.6667, 0.6667, 0.2388], ["H", 0.6667, 0.1667, 0.2388], ["H", 0.8333, 0.5, 0.2388], ["H", 0.0, 0.8333, 0.2388], ["H", 1.0, 0.3333, 0.2388], ["N", 0.16, 0.3112, 0.5942], ["Sr", 0.4145, 0.4768, 0.6114], ["O", 0.9391, 0.1957, 0.9056], ["O", 0.9332, 0.0547, 0.8663], ["O", 0.6835, 0.0349, 0.8159], ["O", 0.6126, 0.2651, 0.891], ["Sr", 0.1578, 0.4138, 0.8853], ["O", 0.7476, 0.9137, 0.6541], ["N", 0.1231, 0.1518, 0.6361], ["O", 0.7925, 0.398, 0.6273], ["O", 0.4536, 0.9894, 0.5929], ["N", 0.4116, 0.6677, 0.9643], ["O", 0.1562, 0.1432, 0.7879], ["P", 0.3193, 0.9945, 0.9483], ["Sr", 0.085, 0.6775, 0.761], ["Sr", 0.7743, 0.2393, 0.8551], ["O", 0.181, 0.9798, 0.8218], ["O", 0.6992, 0.8008, 0.5931], ["Sr", 0.4953, 0.0553, 0.6907], ["O", 0.3433, 0.867, 0.655], ["N", 0.4784, 0.037, 0.9601], ["Sr", 0.6484, 0.7512, 0.9304], ["O", 0.051, 0.5849, 0.9099], ["O", 0.8384, 0.1456, 0.9637], ["Sr", 0.223, 0.6904, 0.6889], ["Sr", 0.863, 0.1468, 0.7268], ["P", 0.4924, 0.3707, 0.6774], ["Sr", 0.9762, 0.7057, 0.8259], ["Sr", 0.8938, 0.8729, 0.6241], ["N", 0.0238, 0.7463, 0.8755], ["O", 0.6767, 0.9729, 0.6964], ["P", 0.8676, 0.0402, 0.8941], ["P", 0.1055, 0.9917, 0.797], ["O", 0.5286, 0.2878, 0.7539], ["P", 0.7403, 0.1413, 0.7929], ["O", 0.9878, 0.8198, 0.6703], ["O", 0.7275, 0.6581, 0.8356], ["Sr", 0.7227, 0.745, 0.6963], ["O", 0.6603, 0.6443, 0.7371], ["P", 0.7532, 0.0369, 0.6697], ["N", 0.4474, 0.0793, 0.8554], ["Sr", 0.4506, 0.9025, 0.8813], ["O", 0.8622, 0.5854, 0.778], ["P", 0.0556, 0.6193, 0.8785], ["O", 0.4253, 0.0379, 0.7398], ["O", 0.3676, 0.6609, 0.595], ["Sr", 0.4056, 0.949, 0.8137], ["Sr", 0.469, 0.5022, 0.8352], ["N", 0.3081, 0.9778, 0.9172], ["Sr", 0.9581, 0.2924, 0.6234], ["O", 0.002, 0.4124, 0.7246], ["Sr", 0.6954, 0.1542, 0.9279], ["Sr", 0.5752, 0.8985, 0.6165], ["O", 0.6762, 0.2112, 0.7296], ["Sr", 0.7202, 0.8675, 0.8425], ["O", 0.9152, 0.657, 0.6209], ["O", 0.98, 0.9199, 0.715], ["O", 0.2648, 0.5278, 0.7161], ["O", 0.7199, 0.5964, 0.9197], ["P", 0.3466, 0.5074, 0.9519], ["Sr", 0.7367, 0.7166, 0.7811], ["O", 0.1722, 0.4857, 0.7628], ["O", 0.4278, 0.4371, 0.6579], ["Sr", 0.2369, 0.021, 0.6521], ["P", 0.2804, 0.6526, 0.8411], ["O", 0.8343, 0.1166, 0.774], ["P", 0.1689, 0.1774, 0.6058], ["N", 0.0043, 0.6891, 0.7118], ["O", 0.23, 0.4893, 0.8368], ["N", 0.7257, 0.4922, 0.5859], ["N", 0.9854, 0.5095, 0.5924], ["Sr", 0.7622, 0.4886, 0.7311], ["Sr", 0.0817, 0.3198, 0.7996], ["N", 0.2246, 0.6649, 0.8716], ["O", 0.6145, 0.3394, 0.8444], ["Sr", 0.5603, 0.2044, 0.618], ["O", 0.4583, 0.4613, 0.9642], ["Sr", 0.8851, 0.5451, 0.6665], ["O", 0.8334, 0.8333, 0.9755], ["N", 0.1904, 0.3962, 0.9632], ["N", 0.6025, 0.134, 0.7794], ["O", 0.6722, 0.0937, 0.6539], ["Sr", 0.4839, 0.3599, 0.9203], ["P", 0.5026, 0.2349, 0.8658], ["Sr", 0.0448, 0.1579, 0.9449], ["O", 0.1405, 0.9169, 0.7742], ["O", 0.8347, 0.2869, 0.8061], ["O", 0.2049, 0.6942, 0.8192], ["P", 0.141, 0.4283, 0.7341], ["O", 0.1113, 0.5132, 0.656], ["P", 0.856, 0.5146, 0.6055], ["O", 0.2961, 0.1258, 0.9601], ["Sr", 0.1983, 0.6858, 0.6203], ["Sr", 0.2239, 0.0974, 0.7377], ["N", 0.7006, 0.9697, 0.8944], ["Sr", 0.7552, 0.5405, 0.8752], ["Sr", 0.1782, 0.3294, 0.6755], ["O", 0.0526, 0.0291, 0.5909], ["O", 0.9203, 0.961, 0.913], ["N", 0.3248, 0.1961, 0.5977], ["Sr", 0.2676, 0.7131, 0.9307], ["O", 0.4721, 0.2318, 0.6626], ["N", 0.4464, 0.7492, 0.8405], ["Sr", 0.196, 0.0196, 0.8712], ["O", 0.777, 0.1314, 0.5942], ["O", 0.9477, 0.9112, 0.8029], ["P", 0.0406, 0.8374, 0.7003], ["O", 0.9014, 0.1565, 0.6757], ["Sr", 0.4371, 0.464, 0.7465], ["P", 0.5583, 0.1649, 0.7505], ["O", 0.3797, 0.3066, 0.7005], ["N", 0.3579, 0.5131, 0.9206], ["O", 0.205, 0.9416, 0.6991], ["N", 0.95, 0.4792, 0.863], ["N", 0.1876, 0.8489, 0.9617], ["O", 0.5176, 0.4991, 0.7902], ["N", 0.3974, 0.2897, 0.8735], ["Sr", 0.6575, 0.3893, 0.7983], ["O", 0.1315, 0.2823, 0.7329], ["Sr", 0.9801, 0.7661, 0.9239], ["N", 0.6488, 0.4766, 0.6853]]}, "definitions": "The barrier for holes is the channel's valence edge less the insulator's, and that for electrons is the insulator's conduction edge less the channel's. By our own rule, the glass's valence edge passes over one filled level for every 20 anions, which in oxides usually puts it 0.2 to 0.7 eV under the highest, and with nitrogen can put it further. Its conduction edge passes over up to as many empty levels that are spread over fewer than ten atoms.", "notes_on_the_results": {"why_null": "Most of this design's stacks have no gap, so charge can cross their interfaces and pin the line-up. The mean barriers are left null, as are those of each stack with no gap."}, "run_times": ["r²SCAN and HSE06 on the channel's crystal (4 atoms): 11 s on 16 vCPUs (Intel Xeon).", "melt, quench and vibrations of the glass with PET-MAD, 6 runs (106 atoms): 1,829 to 1,896 s each on 4 vCPUs (AMD EPYC).", "r²SCAN relaxation of the glass in the DFT code, 6 runs (106 atoms): 182 to 665 s each on 16 vCPUs (AMD EPYC, Intel Xeon).", "levels of the glass in the DFT code, once with HSE06 and twice with dielectric-dependent PBE0, 6 runs (106 atoms): 211 to 409 s each on 16 vCPUs (AMD EPYC, Intel Xeon).", "melt and quench of the insulator on the channel with PET-MAD, 10 runs (289 atoms): 695 to 4,413 s each on 16 vCPUs (AMD EPYC, Intel Xeon).", "r²SCAN relaxation of the stack in the DFT code, 10 runs (379 atoms): 596 to 2,783 s each on 16 vCPUs (AMD EPYC, Intel Xeon)."]}